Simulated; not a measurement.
{"step": "SiCl* → Cl* + Si*", "face": "Co(0001)", "about": "Part of a network of reactions for the thermal atomic layer deposition of Co on itself. The slab was cut from the crystal at rev-vdW-DF2's lattice (a = 2.478, c = 4.003 Å), and is 6.0 Å thick, with its lowest 50% of atoms held. It's a magnet in rev-vdW-DF2, with up to 1.7 μB on an atom, and the learned potentials that proposed its structures take no spin. In rev-vdW-DF2's tests of this slab with Cl, CO and an adatom, a finer k-mesh than the energies' moved an energy of adsorption by up to 0.02 eV (1.2%), a wider cell (where the site was the same) by 0.01 eV (0.7%), and more held layers by 0.02 eV (0.9%), where the percentages are of those energies' mean size. r²SCAN+rVV10 makes the clean slab a stronger magnet than rev-vdW-DF2 does (1.80 μB an atom against 1.67), and can stand apart on it: counted from CH₄ and H₂, it puts a C atom 0.67 eV higher, against at most 0.13 on the pure metals without spin.", "method": "Plane-wave PAW DFT in our DFT code. rev-vdW-DF2 made the structures and vibrations, from starts that learned potentials proposed, and r²SCAN+rVV10, optB88-vdW and RPBE are single points on those structures. optB88-vdW is close kin to rev-vdW-DF2, so their agreement shows little, and RPBE has no dispersion, so it binds large fragments too weakly. A star marks what is adsorbed. Each fragment is alone in its cell on a clean face, where a film that grows is crowded and rough. Energies are electronic, with no zero-point energy unless they say so. The slab is Co64, with its lowest 32 atoms held, in a cell of 0.85 nm² by 22.5 Å, with a dipole correction. Its k-mesh is 2×2 shifted for structures and 3×3 shifted for energies, which are extrapolated from a Gaussian smearing of 0.2 eV. Each energy had a search for lower electronic states. rev-vdW-DF2's also tested for a magnet, and the other methods have spin only where it found one. Wavenumbers are with the slab held still, so by the reduced mass the stretch of a bond to one of its atoms is too low, by up to about half where that atom is much the lighter. Reactants and products are each at their lowest found, and apart, from runs that aren't among those timed here. Atoms count as bonded within 1.22 times the sum of their covalent radii plus 0.1 Å, and hollows of different stacking aren't told apart.", "search": "The learned potential PET-MAD began 18 scans and 40 guesses with the bonds half made, and refined the lowest, which it also tried at 24 other places. Another learned potential climbed from 32 copies of the lowest tops. DFT tried 2 of the lowest paths, and a lower one may exist. Moves between sites and conformers are taken to be faster than the step. One calculator jumped between all these structures, which is the likely cause of any warning on its trajectory's energy.", "known_errors": ["Against 15 barriers of small molecules on Ru, Rh, Ir and NiAl, derived from measurements (three are those of functionals that match molecular beams, one of them RPBE), the mean absolute error was 0.41 eV (46% of the mean size) in rev-vdW-DF2, 0.50 (55%) in r²SCAN+rVV10, 0.35 (39%) in optB88-vdW and 0.16 (18%) in RPBE. On average rev-vdW-DF2 put the 7 from the gas 0.56 eV (77%) too low, the 5 splittings on the surface 0.29 eV (31%) too low and the 3 recombinations 0.28 eV (22%) too high. In rev-vdW-DF2, 29 differences between them of over 0.2 eV (0.87 on average) were 58% off, and 86% had the right sign. So rev-vdW-DF2 missed our pass mark (0.2 eV and 25%, with differences under 50% off and 85% right in sign). RPBE met it. Trends between faces are barely tested. No measured case had a halogen, a precursor or a large ligand, or was on Mo or a silicide.", "A random 162 steps were searched again on PET-MAD alone, about three times as hard and from another seed. In rev-vdW-DF2 its top was over 0.1 eV lower (about 14% of a typical barrier) in 24, and that much higher in 11. Only 10 of the lower ones were converged saddles that lead to the products, and those were at most 0.5 eV lower.", "As a test of the program alone, VASP made r²SCAN+rVV10 single points on the same structures for 1099 steps of smaller fragments without spin. Its barriers differed from our DFT code's by a mean 0.004 eV (0.6% of their mean size), and by at most 0.03."], "outcome": "The top is a saddle that was converged on DFT's forces, with a negative curvature along its mode. DFT relaxations from its two sides gave the structures before and after it. Those could stop at 0.05 eV/Å, so either may be a shelf and no true minimum.", "top_above_the_reactants_eV": {"rev-vdW-DF2": 0.47, "r²SCAN+rVV10": 0.44, "optB88-vdW": 0.47, "RPBE": 0.75, "range": "0.31 eV, 58% of their mean size (0.03 eV without RPBE)"}, "reaction_energy_eV": {"rev-vdW-DF2": -0.11, "r²SCAN+rVV10": -0.19, "optB88-vdW": -0.08, "RPBE": 0.31, "range": "0.50 eV, 290% of their mean size (0.11 eV without RPBE)", "signs": "differ, but only by RPBE's"}, "rates": {"about": "By transition-state theory, at kT/h over the highest in free energy of the top and the two sides, with no tunnelling, diffusion or count of equivalent paths. Where two fragments meet, a constant is per site, and is to be multiplied by both coverages. The adsorbate's atoms vibrate harmonically on a rigid slab, with imaginary modes and those under 50 cm⁻¹ raised to that, which understates the entropy of what is loosely bound.", "°C": [200, 300, 400], "forward": {"rev-vdW-DF2_zero_point_change_to_the_top_eV": -0.02, "rev-vdW-DF2_prefactor_over_the_top_at_300_°C_per_s": "2.8e+12", "log10_rate_constant_per_s": {"rev-vdW-DF2": [7.7, 8.6, 9.2], "r²SCAN+rVV10": [8.0, 8.8, 9.4], "optB88-vdW": [7.7, 8.5, 9.1], "RPBE": [4.7, 6.1, 7.1], "range": [3.3, 2.7, 2.3], "range_without_RPBE": [0.3, 0.3, 0.3]}}, "backward": {"rev-vdW-DF2_zero_point_change_to_the_top_eV": -0.01, "rev-vdW-DF2_prefactor_over_the_top_at_300_°C_per_s": "8.8e+12", "log10_rate_constant_per_s": {"rev-vdW-DF2": [7.0, 8.0, 8.8], "r²SCAN+rVV10": [6.4, 7.5, 8.3], "optB88-vdW": [7.2, 8.2, 8.9], "RPBE": [8.4, 9.2, 9.8], "range": [2.0, 1.7, 1.5], "range_without_RPBE": [0.8, 0.7, 0.6]}}}, "in_rev-vdW-DF2": {"apart": {"SiCl*": "Si to 3 Co", "Cl*": "Cl to 3 Co", "Si*": "Si to 3 Co"}, "along_the_path": {"before": {"eV_against_the_top_on_the_structures_mesh": -0.01, "parting_Si1–Cl2_Å": 2.26, "bonded": "Si to 3 Co; Cl to 1 Co"}, "top": {"eV_against_the_top_on_the_structures_mesh": 0.0, "parting_Si1–Cl2_Å": 2.42, "bonded": "Si to 3 Co; Cl to 1 Co"}, "after": {"eV_against_the_top_on_the_structures_mesh": -0.5, "parting_Si1–Cl2_Å": 4.34, "bonded": "Si to 3 Co; Cl to 3 Co"}}, "at_the_top": {"bonds_to_the_slab_Å": {"Si1–Co(s)": [2.23, 2.23, 2.47], "Cl2–Co(s)": [2.33]}, "own_bonds_Å": {"Si1–Cl2": 2.42}, "bader_charge_e": -0.02, "bader_charges_e": {"Si1": 0.55, "Cl2": -0.57}, "work_function_eV": {"clean": 5.21, "with_it": 5.14}, "d_band_centre_of_the_bonded_atoms_when_clean_eV": -1.39, "moment_of_the_cell_μB": {"clean": 106.89, "with_it": 105.65}, "largest_move_of_a_slab_atom_Å": 0.08, "wavenumbers_cm-1": "68i 39 117 194 228 294", "structure_Å": "Si1 0.00 0.00 1.77; Cl2 -2.05 -1.17 2.28; Co(s) -1.52 -0.88 0.03; Co(s) 1.04 -0.91 0.02; Co(s) -0.27 1.36 0.02"}}, "run_times": ["a search for a fragment's poses with the learned potential PET-MAD (66 atoms): 205 s on 16 vCPUs (Intel Xeon).", "a search for a step's saddles with the learned potential PET-MAD (66 atoms): 411 s on 16 vCPUs (AMD EPYC).", "rev-vdW-DF2 search for a saddle and its ends in our DFT code, with the learned potential PET-MAD choosing the steps (66 atoms): 781 s on 16 vCPUs (AMD EPYC).", "rev-vdW-DF2 relaxation of a slab in our DFT code (64 atoms): 82 s on 16 vCPUs (Intel Xeon).", "rev-vdW-DF2 single point on a slab in our DFT code, with a search for lower electronic states, 3 runs (64 to 66 atoms): 138 to 297 s each on 16 vCPUs (Intel Xeon).", "r²SCAN+rVV10 single point on a slab in our DFT code, with a search for lower electronic states, 2 runs (64 to 66 atoms): 241 to 290 s each on 16 vCPUs (AMD EPYC).", "optB88-vdW single point on a slab in our DFT code, with a search for lower electronic states, 2 runs (64 to 66 atoms): 138 to 277 s each on 16 vCPUs (AMD EPYC, Intel Xeon).", "RPBE single point on a slab in our DFT code, with a search for lower electronic states, 2 runs (64 to 66 atoms): 124 to 140 s each on 16 vCPUs (AMD EPYC).", "searches for saddles and their ends with a learned potential, and not DFT (66 atoms): 19 s on one shared H100.", "rev-vdW-DF2 force constants of an adsorbate by finite differences in our DFT code (66 atoms): 224 s on 16 vCPUs (AMD EPYC)."]}